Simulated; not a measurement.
{"formula": "Sr2GeSe4", "space_group": "P2_1/m", "property": "orbital make-up of the electronic states", "method": {"name": "r²SCAN+rVV10, with Löwdin's projections of the states", "program": "our DFT code", "known_error": "In our tests on 61 crystals, our DFT code and VASP agreed within 0.05 eV on a centre and 1 point on a share nine times in ten, but another choice of orbitals often changes a share by 10 to 60% of itself, and typically moves a centre by 0.1 eV, or by 0.3 for an early metal's d and 0.7 for a metal's p."}, "notes": ["Our DFT code projects the states on free atoms' orbitals, made orthogonal by Löwdin's method, and our own script averages over energy, so counts and shares are approximate.", "A shell's centre is the mean energy of the middle 80% of its filled states, over all its element's atoms, and its marks are the means around their 10% and 90% points. Its count includes its share of the bonds, so a formally empty shell has one too.", "Energies are from the valence-band top, and states are counted down to −17 eV. A shell may have gaps between its marks, so its centre is a mean and needn't be a level. Weight in a distant band can pull a mark far out, and the centre too.", "The shares of the highest filled and the lowest empty state are means over any states that are degenerate with them. Those within 0.3 eV can differ, since a flatter band nearby can outweigh that state.", "The rest of the states lies in shells that aren't named, such as most elements' outer s, or in no orbital, as between the atoms. Most metals' empty p shells aren't projected on, so their neighbours' counts and shares take in part of that weight.", "The empty d shell of Sr is projected on for the shares, and not for the counts.", "The d shell of Sr is wide enough to take in part of the neighbours' states, so its weight in the filled states can be too high.", "These states are calculated without spin–orbit coupling, which would split Se 4p.", "The remaining notes are on the crystal's structure and ground state.", "The gap in r²SCAN+rVV10 is typically 20 to 30% too narrow, by our tests."], "values": {"filled_shells": {"Ge 4s": {"electrons_per_atom": 1.2, "centre_eV": -9.71, "lower_mark_eV": -13.8, "upper_mark_eV": -7.3}, "Ge 4p": {"electrons_per_atom": 2.3, "centre_eV": null, "lower_mark_eV": null, "upper_mark_eV": -2.9}, "Se 4p": {"electrons_per_atom": 4.9, "centre_eV": -1.99, "lower_mark_eV": -4.4, "upper_mark_eV": -0.7}}, "shares_within_0.3_eV_of_the_valence_band_top_percent": {"Se 4p": 96, "Sr 4d": 2, "Ge 4p": 1, "the rest": 2}, "shares_within_0.3_eV_of_the_conduction_band_bottom_percent": {"Se 4p": 43, "Ge 4s": 29, "Sr 4d": 8, "Ge 4p": 2, "the rest": 17}, "shares_of_the_highest_filled_state_percent": {"Se 4p": 97, "Sr 4d": 1, "Ge 4p": 1, "the rest": 1}, "shares_of_the_lowest_empty_state_percent": {"Se 4p": 45, "Ge 4s": 32, "Sr 4d": 4, "Ge 4p": 1, "the rest": 18}}, "structure": {"cell": {"a": 7.002, "b": 6.978, "c": 8.461, "beta": 107.83}, "sites": [["Sr", "2e", 0.2304, 0.25, 0.0575], ["Sr", "2e", 0.2556, 0.25, 0.5638], ["Ge", "2e", 0.774, 0.25, 0.1969], ["Se", "2e", 0.5865, 0.25, 0.3847], ["Se", "2e", 0.5945, 0.25, 0.9132], ["Se", "4f", 0.0005, 0.0076, 0.7427]], "relaxed_in": "r²SCAN+rVV10", "starting_structure": "a calculated one from the Open Quantum Materials Database"}, "ground_state": {"method": "r²SCAN+rVV10", "program": "our DFT code", "energy_above_hull_meV_per_atom": 13, "magnetic_order": "none"}, "notes_on_the_results": {"notes": ["Part of Ge 4p lies far down, among the s bands, which pull its lower mark down to −12.3 eV, and can pull its centre too, which comes out at −5.77 eV, so neither is given as a value.", "The remaining notes are on the crystal's structure and ground state.", "The crystal lies 13 meV per atom above another structure of this formula, a measured one (COD 1536638) in space group Ama2."]}, "run_times": {"this_property": ["Our DFT code, r²SCAN+rVV10 single point with density of states, 2 runs (14 atoms, 48 k-points, 504-point k-mesh for the density of states): 42 to 46 s each on 16 vCPUs (AMD EPYC).", "Of these, the runs added for the analysis of the shells (methods run: r²SCAN+rVV10) used 11 vCPU-minutes.", "Of these, the runs added for the analysis of the band edges (methods run: r²SCAN+rVV10) used 12 vCPU-minutes.", "A calculation may also rest on runs that weren't added for it."]}}